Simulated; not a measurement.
{"formula": "Tl4Tb3TmS8", "space_group": "R-3m", "property": "effective masses", "method": {"name": "r²SCAN+rVV10 without spin–orbit coupling or phonons, as the bare bands' conductivity masses, averaged over each edge's carriers at 300 K", "program": "Our DFT code and BoltzTraP2 26.3.1", "known_error": "We have no test with 4f electrons in the core, and in our tests against HSE06 with spin–orbit coupling, r²SCAN's mean masses were 8% off for the electrons of 12 semiconductors and 13% off for the holes of nine, which were mostly too light."}, "notes": ["A carrier's mass is the harmonic mean over directions.", "The distance to the next band is the least at one k-point, among the states within 0.1 eV of the edge.", "Spin–orbit coupling on its heavy atoms can change the masses markedly.", "Real 4f levels, which are left out, can lie within the gap, and then take the place of a band edge.", "The calculated cell is nearly 4 copies of a smaller one. That folds the bands, so the next band can be the same one, brought from another wavevector.", "The remaining notes are on the crystal's structure and ground state.", "Tb and Tm are calculated as trivalent, with their 4f electrons held in the core, so those moments and levels are left out. Their PAW files are pslibrary's, regenerated with an added f projector that was set by agreement with VASP.", "Tm's empty 4f level may really lie below the conduction band, and narrow the gap.", "The gap in r²SCAN+rVV10 is typically 20 to 30% too narrow, by our tests.", "With spin–orbit coupling a gap in r²SCAN+rVV10 is usually too narrow, so it needn't be nearer the real one than the gap without.", "The ground state's values with spin–orbit coupling are our DFT code's without it, plus the changes that VASP finds in r²SCAN, since our DFT code can't add it with our PAW files that hold 4f electrons in the core."], "caution": "The crystal's structure or ground state is in some doubt; see the notes after the results.", "values": {"electron_mass_mₑ": 0.99, "electron_masses_by_direction_mₑ": {"in the ab plane": 1.2, "along c": 0.7}, "electron_density_of_states_mass_mₑ": 1.9, "effective_density_of_conduction_states_at_300_K_per_cm3": 6.5e+19, "distance_to_the_next_conduction_band_eV": 0.0, "hole_mass_mₑ": 0.36, "hole_masses_by_direction_mₑ": {"in the ab plane": 0.6, "along c": 0.2}, "hole_density_of_states_mass_mₑ": 0.4, "effective_density_of_valence_states_at_300_K_per_cm3": 6.4e+18, "distance_to_the_next_valence_band_eV": 0.78}, "structure": {"cell": {"a": 7.971, "c": 22.375}, "sites": [["Tl", "3a", 0, 0, 0], ["Tl", "9e", 0.5, 0, 0], ["Tb", "9d", 0.5, 0, 0.5], ["Tm", "3b", 0, 0, 0.5], ["S", "6c", 0, 0, 0.2338], ["S", "18h", 0.1645, 0.8355, 0.5665]], "relaxed_in": "r²SCAN+rVV10", "starting_structure": "a calculated one from the Alexandria database"}, "ground_state": {"method": "r²SCAN+rVV10", "program": "our DFT code", "energy_above_hull_meV_per_atom": 1, "magnetic_order_without_4f_moments": "none"}, "notes_on_the_results": {"notes": ["Two bands meet at the conduction bottom, to within 5 meV.", "The remaining notes are on the crystal's structure and ground state.", "The ground state's band edges weren't searched for again with spin–orbit coupling, so its gap with that may be too wide."]}, "run_times": {"this_property": ["Our DFT code, r²SCAN+rVV10 single point with band energies, 6 runs (16 atoms, 25 k-points): from 11 s (bands at 24 k-points) to 45 s (bands at 320 k-points) on 16 vCPUs (Intel Xeon), summing to 2.3 min.", "BoltzTraP2, band interpolation and Boltzmann transport (16 atoms, 7 bands, 260 irreducible k-points): 14 s on 4 vCPUs (AMD EPYC).", "Together these used 37 vCPU-minutes."]}}